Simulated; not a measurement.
{"formula": "FeGa2F9", "space_group": "P-3m1", "property": "relaxed structure and formation energy", "method": {"name": "r²SCAN+U (U = 2.5 eV on Fe)", "program": "dft", "known_error": "On oxides and halides with a U in our tests, it missed measured formation enthalpies by 0.03 eV per atom and volumes by 1% on average. Its competing phases and elements may have used any of our builds. Put on one zero, their energies agreed within 0.13 meV per atom in nine of ten, but about one magnetic run in fifty ended in another state."}, "notes": ["A learned potential took the relaxation's first steps, and DFT finished it. No distortion of lower symmetry was looked for, except any that an order of spins or orbitals brings, so the crystal may be unstable against one.", "The hull is built from a list of measured and predicted phases of these elements, in the same method. Most of those were relaxed by a learned potential and then loosely by DFT, which in a few left the potential's cell as it was.", "The energies of the metals with a U, and of O₂, F₂ and Cl₂, each have a shift that is fitted to measured formation enthalpies.", "In our tests on fluorides of Cr and Co, the method favoured the metal's higher valence by about 0.2 eV per metal atom, which bears on the energy above the hull.", "A label such as F1 counts that element's sites, in the structure's order.", "The formation energy is relative to Fe's fitted energy, α-Ga and F₂'s fitted energy.", "Our list of phases has no other structure of this formula, so none was compared.", "Its gap is called direct or indirect in the zone of the magnetic cell, which is twice as large as the crystal's primitive cell and folds its bands.", "In our tests on five chlorides and bromides, the gap in r²SCAN with a U was up to 1.5 eV too narrow. We have tested no fluoride, whose gap may be several eV too narrow.", "r²SCAN+U can choose the wrong magnetic order, or give one to a crystal that really has none."], "values": {"formation_energy_eV_per_atom": -2.797, "energy_above_hull_meV_per_atom": 28, "band_gap_eV": 4.03, "gap_is_direct": true, "least_direct_gap_eV": 4.03, "density_g_per_cm3": 3.71, "volume_Å3_per_atom": 13.66, "magnetic_order": "antiferromagnetic", "kind_of_order_is_decided_in_this_method": true, "net_moment_μB_per_formula_unit": 0.0, "dimensions_of_bonding": 3, "is_polar": false, "nearest_neighbours_Å": {"Ga–F": 1.88, "Fe–F": 1.93}, "neighbours": {"Fe": "6 F at 1.93 Å [FeF₆ octahedron]", "Ga": "6 F (3 at 1.88 and 3 at 1.89 Å) [GaF₆ octahedron]", "F1": "2 Ga at 1.89 Å (180° apart)", "F2": "1 Ga at 1.88 Å and 1 Fe at 1.93 Å (Ga–F–Fe 180°)"}, "shortest_distances_of_other_pairs_Å": {"Ga–Ga": 3.77, "Fe–Ga": 3.81}, "lowest_mixture_of_other_formulas": [{"formula": "GaF3", "space_group": "R-3c", "share_of_atoms": 0.667, "formation_energy_eV_per_atom": -2.918, "structure_is_from": "the Materials Project"}, {"formula": "FeF3", "space_group": "R-3c", "share_of_atoms": 0.333, "formation_energy_eV_per_atom": -2.638, "structure_is_from": "the Materials Project"}], "energy_above_that_mixture_meV_per_atom": 28}, "structure": {"cell": {"a": 5.366, "c": 6.575}, "sites": [["Fe", "1a", 0, 0, 0], ["Ga", "2d", "1/3", "2/3", 0.3366], ["F", "3f", 0.5, 0, 0.5], ["F", "6i", 0.1688, 0.8312, 0.1704]], "relaxed_in": "r²SCAN+U (U = 2.5 eV on Fe)", "before_relaxation": {"source": "a calculated one, made by putting other elements into a structure from the Materials Project or the Crystallography Open Database and relaxing it with the learned potential PET-OMat", "space_group": "P-3m1", "cell": {"a": 5.426, "c": 6.733}, "sites": [["Fe", "1a", 0, 0, 0], ["Ga", "2d", "1/3", "2/3", 0.3357], ["F", "3f", 0.5, 0, 0.5], ["F", "6i", 0.1683, 0.8317, 0.1694]]}}, "notes_on_the_results": {"notes": ["Through its 6 F, Fe shares corners with 6 Ga. Through its 6 F, Ga shares corners with 3 Fe and 3 Ga (Ga–F–Ga 180°).", "Occupations of the d shells' natural orbitals, out of 1 for each spin, with U = 2.5 eV on Fe: Fe, majority 0.99 × 5 and minority 0.18 × 2, 0.08 × 3."]}, "run_times": {"relaxation_and_ground_state": ["r²SCAN+U single point, 8 runs (spin-polarised): from 11 s (12 atoms, 36 k-points, light settings) to 41 s (12 atoms, 288 k-points) on 4 vCPUs (Intel Xeon), summing to 2.9 min.", "r²SCAN+U single point (24 atoms, 144 k-points, spin-polarised): 20 s on 16 vCPUs (Intel Xeon).", "r²SCAN+U relaxation (12 atoms, 72 k-points, spin-polarised, 6 steps): 11 s on 16 vCPUs (Intel Xeon).", "r²SCAN+U single point (12 atoms, 36 k-points, light settings): 11 s on 4 vCPUs (Intel Xeon).", "r²SCAN+U single point with band energies, 2 runs (24 atoms, 144 k-points, spin-polarised): 22 s (bands at 24 k-points) and 51 s (bands at 81 k-points) on 16 vCPUs (Intel Xeon).", "Together these used 40 vCPU-minutes."]}}